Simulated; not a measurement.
{"property": "the formation energy and dipole of a step, from a vicinal face", "crystal": "bcc Mo", "terrace": "(110)", "step": "the step along [001]", "vicinal_face": "(310)", "PBEsol_sizes_ang": {"terraces' width": 4.42, "step's period": 3.13, "step's height": 2.21}, "series": ["The step along [001] on Mo(110), by the terraces' width", "The step along [001] between (110) terraces, on the (310) faces of bcc crystals, by the crystal"], "method": "Plane-wave PAW DFT in VASP 6.6.1, in r²SCAN+rVV10, PBEsol, RPBE and LDA, with the dataset Mo_pv (made for PBE), a cutoff of 400 eV and 0.3 eV of first-order Methfessel–Paxton smearing, from which the energies are extrapolated to none. In rVV10, b is 11.95. PBEsol relaxed the atoms, keeping their symmetry, until no force passed 0.006 eV/Å, with rough real-space projectors and 45 k-points in the whole zone. Each method's energy is a single point on that structure, stretched to the method's own bulk lattice, on 253 k-points in PBEsol and as dense a mesh in the others. Each slab's energy includes a small correction for the truncation of its Ewald sum. The runs have no spin. There is no spin–orbit, zero-point or thermal term. No reconstruction was tried, though some real faces and edges have one.", "definitions": "A vicinal face is a regular staircase of terraces and steps, each one layer high. The step's energy is the face's energy less that of its terraces, for each period or length of step, so it includes the steps' interaction at this spacing. The terraces' part is read from a straight line through the energies of relaxed flat slabs of 4 to 12 layers, whose single points have 1525 k-points, at as many Mo atoms for the area projected on the terrace. That fit, and the mean that gives the terrace's work function, weight the thicker slabs more. The dipole is the fall in the work function from the flat terrace's, times the face's area for each period of step and the vacuum's permittivity, and is positive with its positive end outward. Each slab was cut from the bulk crystal with a centre of inversion, so that its two faces are alike, and no atom is held. Lengths are in Å, and atoms are listed from the outermost in. Neighbours are those within 3.25 Å as cut. An atom's move and the mean change in its distances to them are from the slab as cut. Its d centre is the mean energy of its filled d states, relative to the Fermi level.", "known_errors": "This method missed our check against 13 measured step energies, some of which are free energies at high temperature. r²SCAN+rVV10's median error was 17% (PBEsol 11%, LDA 14%, RPBE 41%), within our mark of 20%, but only 61% of clearly different pairs came in the right order, where we asked for 80%. Its eight values on Cu, Ag, Pt and Pb were all within 20%, and two on TiN(100) within 31%. On Nb(110) it was five times the measured value, whose surface probably held oxygen. Its dipoles were 28% under the measured one on Cu(111), and 76% under on Pt(111). In PBEsol tests, steps' energies on Cu(111), Cu(100), Ru(0001), Mo(110) and Ir(111) stayed within ±1.5% in slabs 16 to 24 Å thick. Al's were up to 17% higher at 18 Å than at 24 Å with a denser k-mesh and wider smearing, and their dipoles were up to 3.5 times as large, or of the other sign. From 24 to 36 Å, four of Al's then stayed within ±3%, though their dipoles still moved by 10 to 28%. One on Ir(110) varied by ±9% from 18 to 30 Å, one on Pb(100) by ±10% from 18 to 24 Å, and one on Pb(111) by ±13% from 18 to 36 Å. On wide terraces of Cu and Ag, a k-mesh 1.7 times as dense each way moved them by 1 to 3%. Relaxing in each method moved those on Cu, Ru, Mo and TiN(100) by at most 0.5%. None of 13 steps found a lower structure when shaken in a cell twice as long.", "step_energy_meV_per_period": {"r²SCAN+rVV10": 689, "PBEsol": 648, "RPBE": 563, "LDA": 663}, "step_energy_meV_per_ang": {"r²SCAN+rVV10": 218.8, "PBEsol": 207.3, "RPBE": 177.4, "LDA": 213.0}, "agreement": "The methods agree on its sign, and their range is 20% of their mean.", "changes_in_PBEsol's_energy_per_period_in_numerical_checks": {"a slab about 13 Å thick in place of 18": "+19 meV (3%)", "a k-mesh about 1.25 times as coarse each way": "+1 meV (0%)", "the two flat slabs of the nearest thicknesses in place of the line through all": "-1 meV (0%)"}, "trial_with_spin": "In r²SCAN+rVV10, on the relaxation's k-mesh and begun with 1 μB on each transition-metal atom, the thinner slab kept no moment over 0.05 μB.", "vicinal_face's_surface_energy_J_per_m2": {"r²SCAN+rVV10": 3.707, "PBEsol": 3.476, "RPBE": 2.931, "LDA": 3.582}, "vicinal_face's_work_function_eV": {"r²SCAN+rVV10": 3.96, "PBEsol": 3.95, "RPBE": 3.7, "LDA": 4.17}, "step_dipole_debye_per_period": {"r²SCAN+rVV10": 0.303, "PBEsol": 0.29, "RPBE": 0.289, "LDA": 0.277}, "change_in_PBEsol's_dipole_on_the_thinner_slab": "-0.002 debye (1%)", "in_PBEsol": {"missing_neighbours_per_period_beyond_the_terraces'": 2.0, "estimate_from_the_terrace's_energy_and_square_roots_of_neighbour_counts_meV_per_period": 737, "fall_in_the_step's_energy_by_relaxation_meV_per_period": 244, "slab": {"face": "(310)", "atoms": {"Mo": 16}, "thickness_in_the_terrace's_layers": 8.0, "cell_ang": [[3.128, 0.0, 0.0], [1.564, 4.946, 0.0], [0.0, 0.0, 26.8]], "upper_face's_atoms_that_lack_neighbours": ["Mo at 2.35 -0.08 20.61; 8 neighbours; moved by +0.00 -0.08 -0.21; bonds -3.3%; d centre -2.22 eV", "Mo at 2.35 3.02 19.83; 11 neighbours; moved by +0.00 +0.05 +0.00; bonds -1.0%; d centre -2.51 eV", "Mo at 0.78 1.00 18.87; 13 neighbours; moved by +0.00 +0.02 +0.03; bonds -0.5%; d centre -2.92 eV"]}}, "terrace's_surface_energy_J_per_m2": {"r²SCAN+rVV10": 3.357, "PBEsol": 3.135, "RPBE": 2.643, "LDA": 3.23}, "terrace's_work_function_eV": {"r²SCAN+rVV10": 4.69, "PBEsol": 4.66, "RPBE": 4.38, "LDA": 4.85}, "bulk_lattices_ang": {"r²SCAN+rVV10": {"a": 3.149}, "PBEsol": {"a": 3.128}, "RPBE": {"a": 3.174}, "LDA": {"a": 3.113}}, "run_times": ["r²SCAN+rVV10 fit of a bulk lattice, in VASP (1 atoms): 108 s on 16 vCPUs (AMD EPYC).", "PBEsol fit of a bulk lattice, in VASP (1 atoms): 34 s on 16 vCPUs (AMD EPYC).", "RPBE fit of a bulk lattice, in VASP (1 atoms): 27 s on 16 vCPUs (Intel Xeon).", "LDA fit of a bulk lattice, in VASP (1 atoms): 26 s on 16 vCPUs (Intel Xeon).", "PBEsol relaxation of a slab, in VASP, 11 runs (4 to 16 atoms): 90 to 2,325 s each on 16 vCPUs (AMD EPYC).", "r²SCAN+rVV10 single point of a slab, in VASP, 11 runs (4 to 16 atoms): 275 to 2,699 s each on 16 vCPUs (AMD EPYC).", "PBEsol single point of a slab, in VASP, 12 runs (4 to 16 atoms): 87 to 1,060 s each on 16 vCPUs (AMD EPYC, Intel Xeon).", "RPBE single point of a slab, in VASP, 10 runs (4 to 16 atoms): 123 to 1,213 s each on 16 vCPUs (AMD EPYC, Intel Xeon).", "LDA single point of a slab, in VASP, 10 runs (4 to 16 atoms): 108 to 1,365 s each on 16 vCPUs (AMD EPYC, Intel Xeon)."]}